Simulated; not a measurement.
{"formula": "WRh5Ga4", "space_group": "P4/mmm", "property": "optical response and colour of a metal", "method": {"name": "r²SCAN", "program": "dft", "known_error": "In our tests on 21 metals, its reflectance near 633 nm missed the measured one by 4 percentage points in the median, but by 19 to 28 in copper, TiN and AuAl₂, and in an earlier test by 38 in VN."}, "notes": ["The spectrum is that of independent particles, without local fields or spin–orbit coupling. The free electrons' damping isn't calculated, but taken as 0.1 eV. The transitions between bands are smeared by 0.1 eV, and their lifetimes, which would smooth peaks and dips, are left out.", "A reflectance is a flat surface's at normal incidence, and the colour is that of its mirror reflection in daylight. They and ε are means over polarisations. The film is free-standing and has that mean ε, and the sunlight is AM1.5G. The sphere is far smaller than the wavelength, and a value for a range is a mean over photon energy.", "The lowest plasmon is taken as the first energy at which ε₁ rises through zero with an ε₂ under 2, or under 5 if that zero is sharp. The strongest peak of energy loss can lie far higher. Over 8 eV ε₁ often grazes zero, so the plasmon can be many eV wide, and another zero could have counted. Its energy hasn't been tested against measurement."], "structure": {"cell": {"a": 2.882, "c": 16.528}, "sites": [["W", "1a", 0, 0, 0], ["Rh", "1d", 0.5, 0.5, 0.5], ["Rh", "2h", 0.5, 0.5, 0.1116], ["Rh", "2h", 0.5, 0.5, 0.3057], ["Ga", "2g", 0, 0, 0.2091], ["Ga", "2g", 0, 0, 0.4031]], "relaxed_in": "r²SCAN", "starting_structure": "a calculated one from the Alexandria database"}, "values": {"unscreened_plasma_energy_of_free_electrons_eV": 4.72, "least_unscreened_plasma_energy_over_polarisations_eV": 4.4, "polarisation_of_plasmon_and_onset": "none, as they are those of the mean ε", "lowest_plasmon_eV": 20.95, "interband_onset_eV": null, "reflectance_percent": {"450 nm": 49, "550 nm": 51, "633 nm": 55, "650 nm": 56}, "permittivity_at_633_nm": {"ε1": 0.44, "ε2": 19}, "interband_ε2": {"0.5 eV": 49, "0.75 eV": 38, "1 eV": 34, "1.25 eV": 29, "1.5 eV": 25, "2 eV": 19, "3 eV": 16, "5 eV": 8.2}, "colour_CIELAB": {"L*": 77, "a*": 2, "b*": 2, "C*": 3}, "sunlight_absorbed_by_an_opaque_piece_percent": 42, "daylight_through_a_10_nm_film_percent": 24, "width_of_hyperbolic_range_eV": 0.0, "absorption_of_a_small_sphere_in_water_um2_per_um3": {"400 to 700 nm": 14, "700 to 1350 nm": 4.6}, "mean_interband_ε2_from_800_to_2500_nm": 35}, "ground_state": {"method": "r²SCAN", "program": "dft", "energy_above_hull_meV_per_atom": 29, "magnetic_order": "none"}, "notes_on_the_results": {"notes": ["The free electrons' plasma energy is 4.72 eV (4.9 across c and 4.4 along c). The mean ε₁ first rises through zero at 1.91 eV, but with an ε₂ of 20 that is too damped to count as a plasmon. The lowest zero that is sharp, or has little loss, is the plasmon at 20.95 eV.", "Up to 8 eV, the mean ε₂ of the transitions between bands has a local peak of 9.2 at 6.5 eV. It is already over 1 at 0.3 eV, the lowest energy that is looked at, so no onset is given. A clear window, in which it stays under 1 just above the plasmon, is looked for only where the plasmon lies under 5 eV.", "At 633 nm, by axis, ε is 3.8 + 22i across c and −6.2 + 14i along c. Depending on the polarisation, it reflects 52% across c and 59% along c, a contrast of 6 points by the unrounded values.", "The absorption of a small sphere of it in water has no strong, clear peak between 0.5 and 5 eV, but rises to 57 μm² per μm³ by 5 eV. The sphere's plasmon needs ε₁ near −3.5 and a small ε₂.", "From 0.98 eV to 2.60 eV, ε₁ is negative for one polarisation and positive for another, and that is the widest of several such stretches. But to count as hyperbolic it has to be larger in size than ε₂ in both, and no such range is 0.05 eV wide. Within that stretch it comes nearest at 1.36 eV, where ε is 9.3 + 25i across c and −26 + 35i along c."]}, "run_times": {"this_property": ["r²SCAN single point with independent-particle optics (10 atoms, 484 k-points, 242-point k-mesh for the optics, 152 bands, k·p interpolation between the k-points): 2.1 min on 4 vCPUs (AMD EPYC)."]}}